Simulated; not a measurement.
{"formula": "Ra2ScUO6", "space_group": "Fm-3m", "property": "orbital make-up of the electronic states", "method": {"name": "r²SCAN+U (U = 1 eV on uranium), with Löwdin's projections of the states", "program": "dft", "known_error": "We haven't tested it with a U on an f shell, and without a U another choice of orbitals often changes a share by 10 to 60% of itself, and typically moves a centre by 0.1 eV, or by 0.3 for an early metal's d and 0.7 for a metal's p."}, "notes": ["The DFT code projects the states on free atoms' orbitals, made orthogonal by Löwdin's method, and our own script averages over energy, so counts and shares are approximate.", "A shell's centre is the mean energy of the middle 80% of its filled states, over all its element's atoms, and its marks are the means around their 10% and 90% points. Its count includes its share of the bonds, so a formally empty shell has one too.", "What a shell has below the lowest energy that is counted, as in the 2s bands of N, O and F, is left out, so its count can be short.", "Energies are from the valence-band top, and states are counted down to −12 eV. A shell may have gaps between its marks, so its centre is a mean and needn't be a level. Weight in a distant band can pull a mark far out, and the centre too.", "The U lowers the filled states of the shell that it acts on and raises the empty ones, so these figures depend on its size.", "In reality the 5f states of U are much changed by spin–orbit coupling and by correlation, which are left out, so their figures are only a rough guide.", "The shares of the highest filled and the lowest empty state are means over any states that are degenerate with them. Those within 0.3 eV can differ, since a flatter band nearby can outweigh that state.", "The rest of the states lies in shells that aren't named, such as most elements' outer s, or in no orbital, as between the atoms. Most metals' empty p shells aren't projected on, so their neighbours' counts and shares take in part of that weight.", "The empty d shell of Ra is projected on for the shares, and not for the counts.", "The d shells of Ra, Sc and U are wide enough to take in part of the neighbours' states, so their weight in the filled states can be too high.", "The remaining notes are on the crystal's structure and ground state.", "Nearly all the compounds of Ra from which the hull is built are copies of like elements' compounds, so a missing competing phase is likelier than usual.", "The ground state's moments on uranium are the spins alone, without the orbital moments that spin–orbit coupling brings. The real moments on uranium, and their order, may be quite different, or they may vanish.", "In our tests on UO₂, CeO₂ and CeF₃, the gap in r²SCAN+U was about 1 to 3 eV too narrow (against the measured gaps in Chen and Kaltsoyannis, J. Phys. Chem. C 126, 11426, 2022; Lukens et al., Chemical Science, 2023; and Itoh et al., Journal of Luminescence, 2009).", "With spin–orbit coupling a gap in r²SCAN+U is usually too narrow, so it needn't be nearer the real one than the gap without.", "r²SCAN+U can choose the wrong magnetic order, or give one to a crystal that really has none."], "caution": "The crystal's structure or ground state is in some doubt; see the notes after the results.", "structure": {"cell": {"a": 8.596}, "sites": [["Ra", "8c", 0.25, 0.25, 0.25], ["Sc", "4a", 0, 0, 0], ["U", "4b", 0.5, 0.5, 0.5], ["O", "24e", 0.2485, 0, 0]], "relaxed_in": "r²SCAN+U (U = 1 eV on uranium)", "starting_structure": "a guess, made by putting other elements into another crystal's structure, with its cell estimated from like compounds, by learned potentials and a fit to DFT's volumes"}, "values": {"filled_shells": {"Sc 3d": {"electrons_per_atom": 1.2, "centre_eV": -3.29, "lower_mark_eV": -5.0, "upper_mark_eV": -2.2}, "U 6d": {"electrons_per_atom": 1.8, "centre_eV": -3.8, "lower_mark_eV": -7.8, "upper_mark_eV": -2.9}, "U 5f": {"electrons_per_atom": 2.6, "centre_eV": -1.59, "lower_mark_eV": -3.1, "upper_mark_eV": 0.0}, "O 2p": {"electrons_per_atom": 4.9, "centre_eV": -2.72, "lower_mark_eV": -4.1, "upper_mark_eV": -1.5}}, "shares_within_0.3_eV_of_the_valence_band_top_percent": {"U 5f": 99, "the rest": 1}, "shares_within_0.3_eV_of_the_conduction_band_bottom_percent": {"U 5f": 81, "Sc 3d": 9, "O 2p": 6, "Ra 6d": 2, "U 6d": 1, "the rest": 2}, "shares_of_the_highest_filled_state_percent": {"U 5f": 98, "the rest": 1}, "shares_of_the_lowest_empty_state_percent": {"U 5f": 80, "Sc 3d": 14, "Ra 6d": 3, "O 2p": 2, "the rest": 1}}, "ground_state": {"method": "r²SCAN+U", "program": "dft", "energy_above_hull_meV_per_atom": 0, "magnetic_order": "antiferromagnetic", "kind_of_order_is_decided_in_this_method": false}, "notes_on_the_results": {"notes": ["The remaining notes are on the crystal's structure and ground state.", "The magnetic order is undecided, since the lowest states are too close to rank with confidence.", "The gap depends on the order: in r²SCAN+U and on the same k-points, another state, with a net moment of 1.0 μB per formula unit, has a gap that is 0.06 eV narrower.", "The electrons with a U may settle in several states, and this is the lowest that a search found in this cell."]}, "run_times": {"this_property": ["r²SCAN+U single point with density of states, 2 runs (20 atoms, 5×5×5 k-mesh, 11×11×11 k-mesh for the density of states, spin-polarised): 75 to 89 s each on 16 vCPUs (Intel Xeon).", "Of these, the runs added for the analysis of the shells (methods run: r²SCAN+U) used 20 vCPU-minutes.", "Of these, the runs added for the analysis of the band edges (methods run: r²SCAN+U) used 24 vCPU-minutes.", "A calculation may also rest on runs that weren't added for it."]}}